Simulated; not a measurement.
{"formula": "YbCN2", "space_group": "Pnma", "property": "electric field gradients and quadrupole couplings", "method": {"name": "r²SCAN", "program": "dft", "known_error": "In our tests on 74 crystals, 83 quadrupole couplings of various elements lay typically 10% from the measured ones, and within 25% four times in five, though small ones can be far off."}, "notes": ["The gradients are for atoms at rest. Vzz is the tensor's principal value of largest size. A coupling is the size of eQVzz/h, for the isotope's tabulated quadrupole moment Q (Stone, IAEA, INDC(NDS)-0833, 2021). A site's number counts its element's sites in the structure's order.", "Spin–orbit coupling is left out, which can move the gradients at and beside Yb. In our tests it moved some heavy elements' by next to nothing, and Bi's in Bi₂Se₃ by over half.", "The remaining notes are on the crystal's structure and ground state.", "r²SCAN binds trivalent Yb too weakly, by about 0.6 eV for each Yb atom beyond its usual error, and divalent YbCl₂ by 0.4, in our tests against measurement.", "r²SCAN puts ytterbium's filled 4f states too high, so the real gap may be much wider than r²SCAN's.", "The ground state's two gaps alone don't show whether spin–orbit coupling has inverted the bands.", "With spin–orbit coupling a gap in r²SCAN is usually too narrow, unless the bands are inverted, so it needn't be nearer the real one than the gap without."], "caution": "Some of these results are doubtful; see the notes after them.", "structure": {"cell": {"a": 11.749, "b": 3.643, "c": 5.14}, "sites": [["Yb", "4c", 0.1314, 0.25, 0.0897], ["C", "4c", 0.3786, 0.25, 0.0933], ["N", "4c", 0.3234, 0.25, 0.8881], ["N", "4c", 0.4314, 0.25, 0.3004]], "relaxed_in": "r²SCAN", "starting_structure": "a guess, made by putting other elements into another crystal's structure, and relaxing or resizing it with learned potentials"}, "values": {"sites": {"Yb": {"Vzz_1e21_V_per_m2": null}, "C": {"Vzz_1e21_V_per_m2": -3.86, "asymmetry": 0.03}, "N1": {"Vzz_1e21_V_per_m2": 1.78, "asymmetry": 0.03, "Vzz_axis": "towards a neighbouring C", "isotope": "14N", "quadrupole_coupling_size_MHz": 0.881, "highest_NQR_line_MHz": 0.668}, "N2": {"Vzz_1e21_V_per_m2": 1.52, "asymmetry": 0.1, "Vzz_axis": "towards a neighbouring C", "isotope": "14N", "quadrupole_coupling_size_MHz": 0.75, "highest_NQR_line_MHz": 0.582}}}, "ground_state": {"method": "r²SCAN", "program": "dft", "energy_above_hull_meV_per_atom": 9, "magnetic_order": "none"}, "notes_on_the_results": {"notes": ["In 10²¹ V/m², Vzz comes out as +6.1 (asymmetry 0.90) at Yb. That isn't given as a value, since the f shell may be partly filled, and this calculation can't be relied on for which of its orbitals are filled.", "By Löwdin's projections, N1's p orbital along the axis of Vzz holds 1.31 electrons, and the two across it 1.40 each on average; N2's p orbital along the axis of Vzz holds 1.31 electrons, and the two across it 1.40 each on average. These counts move charge from anions to cations, so they compare only between sites with like neighbours, and to about 0.03 electron. In our tests an imbalance of under 0.2 electron followed the gradient poorly.", "Where the asymmetry is near 1, Vzz's sign and axis say little.", "The remaining notes are on the crystal's structure and ground state.", "The crystal lies 9 meV per atom above another structure of this formula, one built by analogy with a form of CaCN₂, in space group R-3m."]}, "run_times": {"this_property": ["r²SCAN single point with electric field gradients (16 atoms, 160 k-points): 42 s on 4 vCPUs (Intel Xeon).", "r²SCAN single point (16 atoms, 160 k-points): 55 s on 4 vCPUs (Intel Xeon).", "Together these used 6.5 vCPU-minutes."]}}